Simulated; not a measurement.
{"formula": "MnGaCr4S8", "space_group": "F-43m", "property": "band gap", "method": {"name": "HSE06, without phonons or spin–orbit coupling", "program": "dft", "known_error": "In our tests HSE06 left no gap in two magnets that are measured to have one of about 1 eV or more."}, "notes": ["The calculation keeps the crystal's symmetry, so it could miss a gap that needs orbitals or charges to order, or atoms to pair.", "The remaining notes are on the crystal's structure and ground state.", "Without a U, r²SCAN can turn an insulating sulfide or selenide with moments into a metal, as r²SCAN did GaV₄S₈ in our tests, though most such metals had no gap in HSE06 either.", "r²SCAN can give a metal moments that are too large, or that the real one lacks, and can choose the wrong order."], "values": {"band_gap_eV": 0.0}, "structure": {"cell": {"a": 10.06}, "sites": [["Mn", "4a", 0, 0, 0], ["Ga", "4c", 0.25, 0.25, 0.25], ["Cr", "16e", 0.6277, 0.6277, 0.6277], ["S", "16e", 0.3841, 0.3841, 0.3841], ["S", "16e", 0.8648, 0.8648, 0.8648]], "relaxed_in": "r²SCAN", "starting_structure": "a guess, made by putting other elements into another crystal's structure, and relaxing or resizing it with learned potentials"}, "ground_state": {"method": "r²SCAN", "program": "dft", "energy_above_hull_meV_per_atom": 13, "band_gap_eV": 0.0, "magnetic_order": "ferrimagnetic"}, "notes_on_the_results": {"notes": ["Neither spin has a gap at the Fermi level in HSE06.", "The remaining notes are on the crystal's structure and ground state.", "The ground state's Fermi level lies about 1.0 eV above a gap of about 0.4 eV, with 1 electron between them for every 14 atoms."]}, "run_times": {"this_property": ["HSE06 single point with band energies, 2 runs (14 atoms, 4×4×4 k-mesh, bands at 1 k-point, spin-polarised): 1.7 to 1.9 min each on 16 vCPUs (AMD EPYC).", "PBEsol+U single point, 6 runs (14 atoms, 2×2×2 k-mesh, spin-polarised): 7 to 14 s each on 4 vCPUs (AMD EPYC), summing to 63 s.", "PBEsol+U search for the lowest filling of the orbitals (14 atoms, 2×2×2 k-mesh, spin-polarised, light settings): 64 s on 4 vCPUs (AMD EPYC).", "Together these used 66 vCPU-minutes."]}}